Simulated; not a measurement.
{"formula": "LiTlS2", "space_group": "I-42d", "property": "effective masses", "method": {"name": "r²SCAN without spin–orbit coupling or phonons, as the bare bands' conductivity masses, averaged over each edge's carriers at 300 K", "program": "The DFT code and BoltzTraP2 26.3.1", "known_error": "In our tests against HSE06 with spin–orbit coupling, r²SCAN's mean masses were 8% off for the electrons of 12 semiconductors and 13% off for the holes of nine, which were mostly too light."}, "notes": ["A carrier's mass is the harmonic mean over directions.", "The distance to the next band is the least at one k-point, among the states within 0.1 eV of the edge.", "Spin–orbit coupling on its heavy atoms can change the masses markedly.", "The remaining notes are on the crystal's structure and ground state.", "The gap in r²SCAN is typically 20 to 30% too narrow, by our tests."], "structure": {"cell": {"a": 5.74, "c": 11.537}, "sites": [["Li", "4a", 0, 0, 0], ["Tl", "4b", 0, 0, 0.5], ["S", "8d", 0.233, 0.25, 0.125]], "relaxed_in": "r²SCAN", "starting_structure": "a calculated one, made by putting other elements into a structure from the Materials Project or the Crystallography Open Database and relaxing it with the learned potential PET-OMat"}, "values": {"electron_mass_mₑ": 0.32, "electron_masses_by_direction_mₑ": {"in the ab plane": 0.31, "along c": 0.37}, "electron_density_of_states_mass_mₑ": 0.31, "effective_density_of_conduction_states_at_300_K_per_cm3": 4.3e+18, "conduction_bottom_at": "Γ", "distance_to_the_next_conduction_band_eV": 1.33, "hole_mass_mₑ": 1.1, "hole_masses_by_direction_mₑ": {"in the ab plane": 1.1, "along c": 1.1}, "hole_density_of_states_mass_mₑ": 2.1, "effective_density_of_valence_states_at_300_K_per_cm3": 7.5e+19, "valence_top_at": "Γ", "distance_to_the_next_valence_band_eV": 0.0}, "ground_state": {"method": "r²SCAN", "program": "dft", "energy_above_hull_meV_per_atom": 0, "magnetic_order": "none"}, "run_times": {"this_property": ["r²SCAN single point with band energies, 2 runs (8 atoms, 75 k-points): 16 s (bands at 30 k-points) and 41 s (bands at 147 k-points) on 4 vCPUs (Intel Xeon).", "r²SCAN single point with band energies, 4 runs (8 atoms, 75 k-points): from 5 s (bands at 224 k-points) to 11 s (bands at 320 k-points) on 16 vCPUs, summing to 34 s.", "BoltzTraP2, band interpolation and Boltzmann transport (8 atoms, 4 bands, 629 irreducible k-points): 14 s on 4 vCPUs (Intel Xeon).", "Together these used 14 vCPU-minutes."]}}